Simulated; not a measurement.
{"kind": "the pinning of a ferroelectric domain wall by a point defect", "material": "HfO₂", "phase": "the polar orthorhombic phase (Pca2₁), with its long axis a, its polar and spacer layers of oxygen stacked along b, and its polar axis c. Its non-polar parent is taken as the cubic fluorite", "condition": "on its own relaxed lattice", "wall": "180° wall on (010), with the tetragonal pattern reversed and the polar layers in register, which is locally Pbca", "domains": "B is A under the operation (a,b,−c) about a cation's site of the cubic fluorite. The tetragonal pattern is the oxygen columns' alternating shift along a.", "route": "As the wall moves, the threefold oxygens pass through the cations' plane, into the next tetrahedron along c. A layer that is half switched shears towards the monoclinic phase, and isn't counted as a form of this wall.", "defect": "Si in place of Hf paired with a vacancy of O, neutral", "site": "at (0, 0, 0) and (0.25, −0.25, −0.25) of the non-polar parent's cell. The oxygen's site has 3 cation neighbours in A and 3 in B", "method": "Plane-wave PAW DFT at 0 K, with no applied field and no zero-point energy, in our DFT code, whose builds are named with the runs below. The main method is r²SCAN+rVV10, on whose forces the structures were relaxed. The periodic cell has 168 sites and two walls, and is 35 Å long. Its vectors are held at the clean cell's, midway through a step. The defect repeats every 7.3 Å along the wall, one to 53 Å², and every energy is for that area. One wall was put at 4 places, 5.0 Å apart. At each, the defect began on its own site, wherever the switching had carried that, and its diffusion wasn't searched. Deep in a domain the defect lies 11.9 Å or more from either wall. Each time DFT relaxed it, the learned potential PET-MAD then relaxed 11 shaken copies, and DFT tried the lowest other forms that it found, and those from the wall's other places, if any. PET-MAD also relaxed up to 24 starts each time with one nearby oxygen moved by about 1 Å. DFT tried up to three low forms from those, and any like forms from the other places, short of a hop, which lowered 2 of the 6 structures, by up to 0.11 eV. Switching carries one part of the defect along, and a wall that leaves it behind wasn't calculated. A wall's stated distance leaves out any slide or lean of under a fifth of a step. At its lowest place, the host's moves and any empty site count from a clean cell whose wall lies only about there, which can shift them by 0.1 Å or more. A climbing elastic band joins each place to the next. It began on the clean wall's path, and on another too where PET-MAD found a lower one from other orders of the moving rows. The values in r²SCAN, PBEsol, LDA and HSE06 are single points on the main method's structures, stretched to each one's own lattice, which tend to agree better than separate relaxations would. Our DFT code's energies are on a shifted 2×2×1 k-mesh, at a cutoff of 540 eV (510 in HSE06). Its search for lower electronic states was on for each of those points. They began as closed shells, and all of the main method's were also tested with spin.", "numerical_checks": "For 55 cases in AlN, GaN and ZnO, a cell of 1.5 or 2 times the area, with longer columns, changed 54 bindings by 0.012 eV on average (7% of their mean size, and 0.15 eV at most, though some under 0.04 eV rose by half or more), and one by 0.22 eV, or 46% (GaN's N vacancy with a charge of +3, which took another form in the wider cell). But the barrier through the defect, less the clean wall's, fell in 46 of the 47 that have one, on average by about 100% of its mean size, and in nine enough to change its sign. For three defects in PbTiO₃, at 2.25 times the area, those two changes were 27% and 87%. For six at HfO₂'s Pbca wall, at twice the area, they were 7% and 104%, and for a charged vacancy the second changed sign. At another of HfO₂'s (010) walls three bindings fell by 8 to 38%, most for a charged vacancy that had held the wall partway through a step. So barriers, and such bindings, hold only for the cell that is named. Other walls of fluorites, and the niobates, hadn't been compared so. In 16 cases VASP's bindings on the same structures differed by 4% on average. Three times as many shaken copies changed none of 15 defects in AlN, HfO₂ and PbTiO₃ by over 1 meV, but shakes can miss a lower form altogether. Only fluorites can have had such starts, and the method says if they did. ", "series": ["The 180° wall on (010), with the tetragonal pattern reversed and the polar layers in register, which is locally Pbca, moving so that the threefold oxygens pass through the cations' plane, into the next tetrahedron along c, in HfO₂, on its own relaxed lattice, with a defect at (0, 0, 0) and (0.25, −0.25, −0.25) of the non-polar parent's cell, in a supercell of 168 sites, changing the defect", "The 180° wall on (010), with the tetragonal pattern reversed and the polar layers in register, which is locally Pbca, moving so that the threefold oxygens pass through the cations' plane, into the next tetrahedron along c, with Si in place of a cation paired with a vacancy of O, neutral, at (0, 0, 0) and (0.25, −0.25, −0.25) of the non-polar parent's cell, in a supercell of 168 sites, changing the crystal"], "lab_check": "No measured wall energy, barrier or binding energy was found for HfO₂ or ZrO₂, so these values are unchecked. Of the first twelve 180° walls calculated in Hf₀.₅Zr₀.₅O₂, the main method's lowest is the one that is locally Pbca, which is the one that has been imaged (PMC8814215). That is a weak test, since earlier calculations agree. A preprint's line scans find more La at two of HfO₂'s walls than in the domains (arXiv:2603.15041), and our mark, set beforehand, was that La paired with a vacancy binds by over 0.05 eV at more than half of the walls. It does so at four of the six that were calculated, one of them by only 0.07 eV, and the other two give no binding, since the vacancy hops. That too is weak, as it tests only a sign, and our rule for telling a hop was settled after those runs.", "doubts": ["Some of these results are doubtful; see the notes after them."], "frame": "The wall lies in the xy plane, with the domain A above it and B below, and a step moves it upwards, so that B grows. From the non-polar parent, A's cations are shifted against its anions towards +x, and B's towards −x, and at a 90° wall both towards +z as well. A row is a line of atoms along x.", "meanings": "The binding energy is how far the lowest of the wall's places lies below the defect deep in the domain that it prefers. It's about zero or negative for a defect that repels the wall. It's counted from the named site, and another may be far lower even in a domain. The highest climb is the largest rise from any place to a later one as the wall passes, where steps beyond those calculated are taken to have the clean barrier.", "binding_energy_eV": {"r²SCAN+rVV10": -0.023, "r²SCAN": -0.023, "PBEsol": -0.02, "LDA": -0.02, "HSE06": -0.023}, "energy_deep_in_B_less_that_deep_in_A_eV": {"r²SCAN+rVV10": 0.029, "r²SCAN": 0.038, "PBEsol": 0.137, "LDA": 0.111, "HSE06": 0.009}, "clean_wall's_barrier_eV": {"r²SCAN+rVV10": 0.826, "r²SCAN": 0.856, "PBEsol": 0.806, "LDA": 0.84, "HSE06": 0.93}, "barrier_of_the_step_through_the_defect_upwards_and_downwards_eV": {"r²SCAN+rVV10": [0.916, 0.4], "r²SCAN": [0.988, 0.413], "PBEsol": [0.953, 0.393], "LDA": [0.877, 0.403], "HSE06": [0.979, 0.435]}, "highest_climb_to_pass_the_defect_upwards_and_downwards_eV": {"r²SCAN+rVV10": [1.503, 1.474], "r²SCAN": [1.638, 1.6], "PBEsol": [1.466, 1.329], "LDA": [1.385, 1.275], "HSE06": [1.723, 1.714]}, "agreement": "The methods agree on the sign of the defect's binding energy to the wall, and span 13% of the largest value. The methods agree on the sign of the barrier of the step through the defect, as the mean of its two directions, less the clean wall's, and span 40% of the largest value. The methods agree on the sign of the highest climb to pass the defect, in the harder direction, less the clean wall's barrier, and span 31% of the largest value.", "as_the_wall_passes": {"states": ["defect deep in A", "wall 8.1 Å below the pair's middle", "top of band 1", "wall 3.1 Å below the pair's middle", "top of band 2", "wall 1.9 Å above the pair's middle", "top of band 3", "wall 6.9 Å above the pair's middle", "defect deep in B"], "energies_eV": {"r²SCAN+rVV10": [0.0, 0.023, 1.081, 0.2, 1.116, 0.716, 1.503, 0.093, 0.029], "r²SCAN": [0.0, 0.023, 1.107, 0.249, 1.237, 0.824, 1.638, 0.102, 0.038], "PBEsol": [0.0, 0.02, 1.003, 0.14, 1.093, 0.7, 1.466, 0.193, 0.137], "LDA": [0.0, 0.02, 1.024, 0.112, 0.989, 0.587, 1.385, 0.166, 0.111], "HSE06": [0.0, 0.023, 1.171, 0.295, 1.274, 0.839, 1.723, 0.069, 0.009]}}, "in_r²SCAN+rVV10": {"clean_wall_energy_mJ_per_m2": -39, "single_domain": {"lattice_Å": {"a": 5.231, "b": 5.018, "c": 5.043}, "change_of_polarisation_as_the_wall_passes_by_Berry_phases_µC_per_cm2": 136.1}, "deep_in_A": {"Si in place of Hf": {"distances_to_the_nearest_counter_ions_Å": [1.73, 1.75, 1.79, 2.51, 2.58, 2.79, 2.82, 3.68], "Bader_charge": 1.92}, "a vacancy of O": {"distances_of_the_nearest_counter_ions_from_the_empty_site_Å": [1.97, 2.1, 2.1, 3.21]}, "from_the_first_part_to_the_second_Å": [-1.7, 0.58, -0.82], "furthest_move_of_a_host_atom": "O, by 0.88 Å"}, "deep_in_B": {"Si in place of Hf": {"distances_to_the_nearest_counter_ions_Å": [1.67, 1.69, 1.69, 1.69, 2.6, 2.62, 2.69, 2.79], "Bader_charge": 3.3}, "a vacancy of O": {"distances_of_the_nearest_counter_ions_from_the_empty_site_Å": [1.89, 2.03, 2.04, 3.13]}, "from_the_first_part_to_the_second_Å": [-3.27, 0.74, -0.88], "furthest_move_of_a_host_atom": "O, by 0.93 Å"}, "at_the_lowest_of_the_wall's_places": {"Si in place of Hf": {"distances_to_the_nearest_counter_ions_Å": [1.73, 1.75, 1.79, 2.5, 2.58, 2.8, 2.82, 3.69], "Bader_charge": 1.92}, "a vacancy of O": {"distances_of_the_nearest_counter_ions_from_the_empty_site_Å": [1.97, 2.1, 2.11, 3.22]}, "from_the_first_part_to_the_second_Å": [-1.7, 0.57, -0.82], "furthest_move_of_a_host_atom": "O, by 0.88 Å"}}, "from_the_last_filled_level_to_the_first_empty_one_on_the_k-mesh_deep_in_A_deep_in_B_and_at_the_lowest_place_eV": {"r²SCAN+rVV10": [2.82, 1.95, 2.8], "HSE06": [3.57, 2.63, 3.54], "with_the_walls_and_no_defect": {"r²SCAN+rVV10": 5.1, "HSE06": 6.25}}, "structure_in_r²SCAN+rVV10": {"about": "The atoms within 3.9 Å of the first-named part of the defect at the lowest of the wall's places, in Å from it.", "atoms": ["Si 0.000 0.000 0.000", "O 0.927 -0.920 -1.142", "O -0.823 -1.126 1.064", "O 1.269 0.748 1.010", "O -1.172 1.389 1.722", "O 1.452 1.598 -1.415", "O -1.498 -1.872 -1.447", "O 1.650 -1.821 1.389", "Hf -2.242 2.302 0.232", "Hf -2.250 -0.270 2.501", "Hf 2.505 -0.167 -2.366", "Hf 2.661 2.265 0.031", "Hf -2.408 -0.343 -2.584", "Hf 2.598 -0.269 2.446", "Hf 0.132 -2.699 -2.398", "Hf 0.173 -2.621 2.499", "Hf 0.103 2.627 -2.526", "O 0.867 -0.809 3.491", "Hf 0.138 2.731 2.560", "Hf -2.382 -2.966 0.031", "O -1.200 1.254 -3.414", "O -1.499 3.266 -1.401"]}, "notes_on_the_results": {"doubts": ["Deep in A the defect shifted 1 of the rows beside it by over a third of a reversal.", "Deep in B the defect shifted 1 of the rows beside it by over a third of a reversal.", "Band 2 has more humps than its images resolve, so a lower form or path may have been missed."]}, "run_times": ["r²SCAN+rVV10 relaxation of the unit cell in our DFT code, with starts or steps proposed by the learned potential PET-MAD, and its Berry phases (12 atoms): 73 s on 8 vCPUs (AMD EPYC).", "r²SCAN+rVV10 relaxations and elastic bands of a clean wall in our DFT code, with starts or steps proposed by the learned potential PET-MAD (84 atoms): 2,595 s on 8 vCPUs (AMD EPYC).", "r²SCAN+rVV10 single points in our DFT code, with a search for lower electronic states, 2 runs (84 to 168 atoms): 558 to 1,245 s each on 8 vCPUs (AMD EPYC).", "r²SCAN+rVV10 relaxations and elastic bands of the clean wall in the defect's cell, in our DFT code, with starts or steps proposed by the learned potential PET-MAD (168 atoms): 2,444 s on 16 vCPUs (AMD EPYC).", "r²SCAN+rVV10 relaxations of the defect with the wall at one place, in our DFT code, with starts or steps proposed by the learned potential PET-MAD, 6 runs (167 atoms): 203 to 2,988 s each on 16 vCPUs (AMD EPYC, Intel Xeon).", "r²SCAN+rVV10 relaxations in our DFT code, where the defect's forms at the wall's places differed, from each other's, 2 runs (167 atoms): 891 to 1,417 s each on 16 vCPUs (AMD EPYC).", "a search by the learned potential PET-MAD for forms of the defect with one anion moved far, and r²SCAN+rVV10 relaxations in our DFT code of any low ones, 6 runs (167 atoms): 502 to 1,629 s each on 16 vCPUs (AMD EPYC, Intel Xeon).", "r²SCAN+rVV10 elastic bands of one step of the wall, in our DFT code, with starts or steps proposed by the learned potential PET-MAD, 3 runs (167 atoms): 3,070 to 9,470 s each on 16 vCPUs (Intel Xeon).", "r²SCAN relaxation of the unit cell in our DFT code, with starts or steps proposed by the learned potential PET-MAD, and its Berry phases (12 atoms): 61 s on 8 vCPUs (AMD EPYC).", "r²SCAN single points in our DFT code, with a search for lower electronic states (168 atoms): 1,211 s on 8 vCPUs (AMD EPYC).", "PBEsol relaxation of the unit cell in our DFT code, with starts or steps proposed by the learned potential PET-MAD, and its Berry phases (12 atoms): 63 s on 8 vCPUs (AMD EPYC).", "PBEsol single points in our DFT code, with a search for lower electronic states (168 atoms): 417 s on 8 vCPUs (AMD EPYC).", "LDA relaxation of the unit cell in our DFT code, with starts or steps proposed by the learned potential PET-MAD, and its Berry phases (12 atoms): 55 s on 8 vCPUs (AMD EPYC).", "LDA single points in our DFT code, with a search for lower electronic states (168 atoms): 275 s on 8 vCPUs (AMD EPYC).", "HSE06 relaxation of the unit cell in our DFT code, with starts or steps proposed by the learned potential PET-MAD (12 atoms): 63 s on 8 vCPUs (AMD EPYC).", "HSE06 single points in our DFT code, with a search for lower electronic states (168 atoms): 107 s on one H200.", "r²SCAN+rVV10 single points in our DFT code, with a search for lower electronic states (167 atoms): 7,411 s on 16 vCPUs (AMD EPYC).", "r²SCAN single points in our DFT code, with a search for lower electronic states (167 atoms): 2,370 s on 16 vCPUs (Intel Xeon).", "PBEsol single points in our DFT code, with a search for lower electronic states (167 atoms): 1,618 s on 16 vCPUs (Intel Xeon).", "LDA single points in our DFT code, with a search for lower electronic states (167 atoms): 890 s on 16 vCPUs (Intel Xeon).", "HSE06 single points in our DFT code, with a search for lower electronic states (167 atoms): 200 s on one H100."]}